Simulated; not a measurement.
{"formula": "C20H23N3O6S2", "space_group": "P1", "property": "electric field gradients and quadrupole couplings", "method": {"name": "r²SCAN+rVV10", "program": "dft", "known_error": "In our tests on 74 crystals, 83 quadrupole couplings of various elements lay typically 10% from the measured ones, and within 25% four times in five, though small ones can be far off."}, "notes": ["The gradients are for atoms at rest. Vzz is the tensor's principal value of largest size. A coupling is the size of eQVzz/h, for the isotope's tabulated quadrupole moment Q (Stone, IAEA, INDC(NDS)-0833, 2021). A site's number counts its element's sites in the structure's order.", "Our tests had no ²H, and no ¹⁴N in a molecule. Where water or a CH₃, NH₃ or NH₄ group turns, a measured coupling is an average, and can be far smaller."], "caution": "Some of these results are doubtful; see the notes after them.", "structure": {"cell": {"a": 7.448, "b": 7.794, "c": 9.884, "alpha": 105.81, "beta": 108.42, "gamma": 95.32}, "sites": [["C", "1a", 0, 0, 0], ["C", "1a", 0.0096, 0.4853, 0.6884], ["C", "1a", 0.1237, 0.0075, 0.2576], ["C", "1a", 0.1596, 0.0502, 0.1369], ["C", "1a", 0.1801, 0.5723, 0.3877], ["C", "1a", 0.2183, 0.5795, 0.1447], ["C", "1a", 0.3465, 0.1401, 0.1581], ["C", "1a", 0.4008, 0.1742, 0.0464], ["C", "1a", 0.5814, 0.2655, 0.0619], ["C", "1a", 0.6079, 0.7808, 0.0892], ["C", "1a", 0.6324, 0.3153, 0.5986], ["C", "1a", 0.635, 0.2944, 0.9458], ["C", "1a", 0.6783, 0.503, 0.636], ["C", "1a", 0.7777, 0.2131, 0.6046], ["C", "1a", 0.8222, 0.3894, 0.9913], ["C", "1a", 0.8246, 0.9141, 0.9881], ["C", "1a", 0.8685, 0.5902, 0.6811], ["C", "1a", 0.9187, 0.4384, 0.147], ["C", "1a", 0.9453, 0.9215, 0.2398], ["C", "1a", 0.9691, 0.2968, 0.6501], ["H", "1a", 0.01, 0.03, 0.9017], ["H", "1a", 0.084, 0.2204, 0.6549], ["H", "1a", 0.0785, 0.6287, 0.4386], ["H", "1a", 0.1509, 0.6631, 0.0779], ["H", "1a", 0.1678, 0.9544, 0.61], ["H", "1a", 0.2101, 0.4494, 0.4175], ["H", "1a", 0.2376, 0.0383, 0.3659], ["H", "1a", 0.2395, 0.4572, 0.0699], ["H", "1a", 0.313, 0.6733, 0.4324], ["H", "1a", 0.2995, 0.126, 0.9307], ["H", "1a", 0.3569, 0.6579, 0.2265], ["H", "1a", 0.3889, 0.9722, 0.6415], ["H", "1a", 0.4524, 0.1788, 0.2715], ["H", "1a", 0.4843, 0.2472, 0.5667], ["H", "1a", 0.4983, 0.8125, 0.0018], ["H", "1a", 0.5343, 0.2447, 0.8309], ["H", "1a", 0.5672, 0.5836, 0.6322], ["H", "1a", 0.5863, 0.8288, 0.1958], ["H", "1a", 0.6022, 0.6343, 0.0563], ["H", "1a", 0.7002, 0.8768, 0.8853], ["H", "1a", 0.8881, 0.4232, 0.9166], ["H", "1a", 0.9064, 0.7354, 0.7079], ["H", "1a", 0.9132, 0.8884, 0.3305], ["O", "1a", 0.2442, 0.7428, 0.7624], ["O", "1a", 0.2816, 0.0349, 0.6202], ["O", "1a", 0.336, 0.4859, 0.7549], ["O", "1a", 0.5552, 0.9189, 0.4068], ["O", "1a", 0.6473, 0.9364, 0.6695], ["O", "1a", 0.8856, 0.9024, 0.5474], ["N", "1a", 0.0994, 0.5319, 0.2258], ["N", "1a", 0.2103, 0.5774, 0.7386], ["N", "1a", 0.7972, 0.8746, 0.1062], ["S", "1a", 0.7114, 0.9719, 0.5523], ["S", "1a", 0.7727, 0.3629, 0.2348]], "relaxed_in": "r²SCAN+rVV10", "starting_structure": "a measured one from the Crystallography Open Database"}, "values": {"sites": {"C1": {"Vzz_1e21_V_per_m2": 2.4, "asymmetry": 0.1}, "C2": {"Vzz_1e21_V_per_m2": -3.1, "asymmetry": 0.72}, "C3": {"Vzz_1e21_V_per_m2": 2.77, "asymmetry": 0.24}, "C4": {"Vzz_1e21_V_per_m2": 3.77, "asymmetry": 0.06}, "C5": {"Vzz_1e21_V_per_m2": 3.28, "asymmetry": 0.2}, "C6": {"Vzz_1e21_V_per_m2": 3.46, "asymmetry": 0.21}, "C7": {"Vzz_1e21_V_per_m2": 1.3, "asymmetry": 0.57}, "C8": {"Vzz_1e21_V_per_m2": 3.26, "asymmetry": 0.33}, "C9": {"Vzz_1e21_V_per_m2": 2.18, "asymmetry": 0.95}, "C10": {"Vzz_1e21_V_per_m2": 4.19, "asymmetry": 0.16}, "C11": {"Vzz_1e21_V_per_m2": 3.66, "asymmetry": 0.16}, "C12": {"Vzz_1e21_V_per_m2": 3.23, "asymmetry": 0.25}, "C13": {"Vzz_1e21_V_per_m2": 3.24, "asymmetry": 0.09}, "C14": {"Vzz_1e21_V_per_m2": 2.01, "asymmetry": 0.92}, "C15": {"Vzz_1e21_V_per_m2": -1.04, "asymmetry": 0.62}, "C16": {"Vzz_1e21_V_per_m2": -3.37, "asymmetry": 0.57}, "C17": {"Vzz_1e21_V_per_m2": 3.83, "asymmetry": 0.31}, "C18": {"Vzz_1e21_V_per_m2": -2.07, "asymmetry": 0.14}, "C19": {"Vzz_1e21_V_per_m2": -3.44, "asymmetry": 0.52}, "C20": {"Vzz_1e21_V_per_m2": 3.43, "asymmetry": 0.38}, "H1": {"Vzz_1e21_V_per_m2": 2.89, "asymmetry": 0.07, "isotope": "2H", "quadrupole_coupling_size_MHz": 0.2, "highest_NQR_line_MHz": 0.153}, "H2": {"Vzz_1e21_V_per_m2": 2.7, "asymmetry": 0.04, "isotope": "2H", "quadrupole_coupling_size_MHz": 0.186, "highest_NQR_line_MHz": 0.141}, "H3": {"Vzz_1e21_V_per_m2": 2.64, "asymmetry": 0.08, "isotope": "2H", "quadrupole_coupling_size_MHz": 0.182, "highest_NQR_line_MHz": 0.14}, "H4": {"Vzz_1e21_V_per_m2": 2.7, "asymmetry": 0.08, "isotope": "2H", "quadrupole_coupling_size_MHz": 0.187, "highest_NQR_line_MHz": 0.144}, "H5": {"Vzz_1e21_V_per_m2": 4.1, "asymmetry": 0.11, "isotope": "2H", "quadrupole_coupling_size_MHz": 0.283, "highest_NQR_line_MHz": 0.22}, "H6": {"Vzz_1e21_V_per_m2": 2.66, "asymmetry": 0.07, "isotope": "2H", "quadrupole_coupling_size_MHz": 0.184, "highest_NQR_line_MHz": 0.141}, "H7": {"Vzz_1e21_V_per_m2": 2.78, "asymmetry": 0.07, "isotope": "2H", "quadrupole_coupling_size_MHz": 0.192, "highest_NQR_line_MHz": 0.147}, "H8": {"Vzz_1e21_V_per_m2": 2.69, "asymmetry": 0.07, "isotope": "2H", "quadrupole_coupling_size_MHz": 0.186, "highest_NQR_line_MHz": 0.143}, "H9": {"Vzz_1e21_V_per_m2": 2.69, "asymmetry": 0.09, "isotope": "2H", "quadrupole_coupling_size_MHz": 0.186, "highest_NQR_line_MHz": 0.144}, "H10": {"Vzz_1e21_V_per_m2": 2.77, "asymmetry": 0.07, "isotope": "2H", "quadrupole_coupling_size_MHz": 0.191, "highest_NQR_line_MHz": 0.147}, "H11": {"Vzz_1e21_V_per_m2": 2.69, "asymmetry": 0.11, "isotope": "2H", "quadrupole_coupling_size_MHz": 0.186, "highest_NQR_line_MHz": 0.145}, "H12": {"Vzz_1e21_V_per_m2": 3.86, "asymmetry": 0.12, "isotope": "2H", "quadrupole_coupling_size_MHz": 0.266, "highest_NQR_line_MHz": 0.208}, "H13": {"Vzz_1e21_V_per_m2": 2.82, "asymmetry": 0.12, "isotope": "2H", "quadrupole_coupling_size_MHz": 0.195, "highest_NQR_line_MHz": 0.152}, "H14": {"Vzz_1e21_V_per_m2": 2.75, "asymmetry": 0.05, "isotope": "2H", "quadrupole_coupling_size_MHz": 0.19, "highest_NQR_line_MHz": 0.145}, "H15": {"Vzz_1e21_V_per_m2": 2.72, "asymmetry": 0.11, "isotope": "2H", "quadrupole_coupling_size_MHz": 0.188, "highest_NQR_line_MHz": 0.146}, "H16": {"Vzz_1e21_V_per_m2": 2.81, "asymmetry": 0.05, "isotope": "2H", "quadrupole_coupling_size_MHz": 0.194, "highest_NQR_line_MHz": 0.148}, "H17": {"Vzz_1e21_V_per_m2": 2.88, "asymmetry": 0.05, "isotope": "2H", "quadrupole_coupling_size_MHz": 0.199, "highest_NQR_line_MHz": 0.152}, "H18": {"Vzz_1e21_V_per_m2": 2.57, "asymmetry": 0.11, "isotope": "2H", "quadrupole_coupling_size_MHz": 0.178, "highest_NQR_line_MHz": 0.138}, "H19": {"Vzz_1e21_V_per_m2": 2.7, "asymmetry": 0.09, "isotope": "2H", "quadrupole_coupling_size_MHz": 0.187, "highest_NQR_line_MHz": 0.144}, "H20": {"Vzz_1e21_V_per_m2": 2.75, "asymmetry": 0.07, "isotope": "2H", "quadrupole_coupling_size_MHz": 0.19, "highest_NQR_line_MHz": 0.146}, "H21": {"Vzz_1e21_V_per_m2": 2.99, "asymmetry": 0.1, "isotope": "2H", "quadrupole_coupling_size_MHz": 0.207, "highest_NQR_line_MHz": 0.16}, "H22": {"Vzz_1e21_V_per_m2": 2.86, "asymmetry": 0.04, "isotope": "2H", "quadrupole_coupling_size_MHz": 0.198, "highest_NQR_line_MHz": 0.15}, "H23": {"Vzz_1e21_V_per_m2": 2.62, "asymmetry": 0.09, "isotope": "2H", "quadrupole_coupling_size_MHz": 0.181, "highest_NQR_line_MHz": 0.14}, "O1": {"Vzz_1e21_V_per_m2": -22.2, "asymmetry": 0.68, "isotope": "17O", "quadrupole_coupling_size_MHz": 13.7, "highest_NQR_line_MHz": 3.83}, "O2": {"Vzz_1e21_V_per_m2": -14.4, "asymmetry": 0.84, "isotope": "17O", "quadrupole_coupling_size_MHz": 8.94, "highest_NQR_line_MHz": 2.43}, "O3": {"Vzz_1e21_V_per_m2": -22.6, "asymmetry": 0.61, "isotope": "17O", "quadrupole_coupling_size_MHz": 14.0, "highest_NQR_line_MHz": 3.95}, "O4": {"Vzz_1e21_V_per_m2": 11.9, "asymmetry": 0.16, "isotope": "17O", "quadrupole_coupling_size_MHz": 7.34, "highest_NQR_line_MHz": 2.19}, "O5": {"Vzz_1e21_V_per_m2": 12.1, "asymmetry": 0.14, "isotope": "17O", "quadrupole_coupling_size_MHz": 7.51, "highest_NQR_line_MHz": 2.25}, "O6": {"Vzz_1e21_V_per_m2": 12.3, "asymmetry": 0.11, "isotope": "17O", "quadrupole_coupling_size_MHz": 7.6, "highest_NQR_line_MHz": 2.27}, "N1": {"Vzz_1e21_V_per_m2": -9.53, "asymmetry": 0.01, "Vzz_axis": "at 88° to its shortest bond (to C)", "isotope": "14N", "quadrupole_coupling_size_MHz": 4.71, "highest_NQR_line_MHz": 3.55}, "N2": {"Vzz_1e21_V_per_m2": -2.59, "asymmetry": 0.04, "Vzz_axis": "at 61° to its shortest bond (to O)", "isotope": "14N", "quadrupole_coupling_size_MHz": 1.28, "highest_NQR_line_MHz": 0.973}, "N3": {"Vzz_1e21_V_per_m2": -3.57, "asymmetry": 0.09, "Vzz_axis": "at 89° to its shortest bond (to C)", "isotope": "14N", "quadrupole_coupling_size_MHz": 1.76, "highest_NQR_line_MHz": 1.37}, "S1": {"Vzz_1e21_V_per_m2": -0.55, "asymmetry": 0.9, "isotope": "33S", "quadrupole_coupling_size_MHz": 0.928, "highest_NQR_line_MHz": 0.523}, "S2": {"Vzz_1e21_V_per_m2": 18.0, "asymmetry": 0.87, "isotope": "33S", "quadrupole_coupling_size_MHz": 30.2, "highest_NQR_line_MHz": 16.9}}}, "ground_state": {"method": "r²SCAN+rVV10", "program": "dft", "energy_above_hull_meV_per_atom": 264, "magnetic_order": "none"}, "notes_on_the_results": {"notes": ["By Löwdin's projections, N1's p orbital along the axis of Vzz holds 1.57 electrons, and the two across it 1.17 each on average; N2's p orbital along the axis of Vzz holds 1.13 electrons, and the two across it 1.06 each on average; N3's p orbital along the axis of Vzz holds 1.41 electrons, and the two across it 1.20 each on average. These counts move charge from anions to cations, so they compare only between sites with like neighbours, and to about 0.03 electron. In our tests such counts followed large changes of a gradient, but not always those of about 10%.", "Where the asymmetry is near 1, Vzz's sign and axis say little.", "The remaining notes are on the crystal's structure and ground state.", "In our tests on crystals of molecules, so narrow a gap in r²SCAN+rVV10 was typically 25 to 40% narrower than HSE06's, which may itself be too narrow."]}, "run_times": {"this_property": ["r²SCAN+rVV10 single point with electric field gradients (54 atoms, 84 k-points): 41 s on 16 vCPUs (AMD EPYC).", "r²SCAN+rVV10 single point (54 atoms, 84 k-points): 55 s on 16 vCPUs (AMD EPYC).", "Together these used 26 vCPU-minutes."]}}